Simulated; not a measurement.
{"formula": "InGeSe3", "space_group": "P-31m", "property": "Seebeck coefficient against doping and temperature", "of": {"carriers": "electrons"}, "method": {"name": "Boltzmann equation at a constant relaxation time, on r²SCAN's bands with spin–orbit coupling and without rVV10", "program": "The DFT code and BoltzTraP2 26.3.1"}, "notes": ["BoltzTraP2 interpolated the bands from 188 k-points that symmetry leaves distinct, and misses further points near the edges by about 3 meV.", "Each mass is that of one parabolic band with as many electrons and the same conductivity or Seebeck coefficient.", "The values without an axis are for grains of all orientations side by side.", "While one sign of carrier conducts, the coefficient depends on how the relaxation time changes with energy, and not on its length. The second set of values has scattering in proportion to the density of states, which in doped crystals missed measurements by more, nearly always falling short, and sometimes had the wrong sign.", "Doping only moves the Fermi level in the static crystal's bands, which is crude at 10²¹ per cm³. Phonon drag and polarons are left out, and whether the crystal can be so doped or so heated isn't calculated."], "caution": "Some of these results are doubtful; see the notes after them.", "structure": {"cell": {"a": 6.6, "c": 6.79}, "sites": [["In", "2c", "1/3", "2/3", 0], ["Ge", "2e", 0, 0, 0.174], ["Se", "6k", 0.3459, 0, 0.2621]], "relaxed_in": "r²SCAN+rVV10", "starting_structure": "a calculated one, made by putting other elements into a structure from the Materials Project or the Crystallography Open Database and relaxing it with the learned potential PET-OMat"}, "values": {"net_doping_per_cm3": [1e+18, 1e+19, 1e+20, 1e+21], "seebeck_coefficient_microvolt_per_K": {"300 K": [-248, -90, -24, null], "600 K": [-338, -157, -53, null], "900 K": [-394, -210, -92, null]}, "seebeck_coefficient_with_scattering_by_density_of_states_microvolt_per_K": {"300 K": [-198, -55, -3, null], "600 K": [-282, -108, -3, null], "900 K": [-333, -148, -11, null]}, "seebeck_coefficient_by_axis_microvolt_per_K": {"a": {"300 K": [-248, -90, -23, null], "600 K": [-338, -157, -51, null], "900 K": [-395, -209, -87, null]}, "c": {"300 K": [-247, -90, -24, null], "600 K": [-338, -157, -60, null], "900 K": [-394, -212, -106, null]}}, "conductivity_over_relaxation_time_1e18_per_ohm_m_s": {"300 K": [0.19, 1.8, 13, null], "600 K": [0.18, 1.7, 12, null], "900 K": [0.16, 1.6, 11, null]}, "conductivity_over_relaxation_time_by_axis_1e18_per_ohm_m_s": {"a": {"300 K": [0.22, 2.0, 15, null], "600 K": [0.2, 1.9, 14, null], "900 K": [0.19, 1.8, 13, null]}, "c": {"300 K": [0.13, 1.2, 8.7, null], "600 K": [0.12, 1.2, 8.6, null], "900 K": [0.11, 1.1, 8.2, null]}}, "undoped_seebeck_coefficient_microvolt_per_K": {"600 K": -599, "900 K": -401}, "undoped_seebeck_coefficient_with_scattering_by_density_of_states_microvolt_per_K": {"600 K": -836, "900 K": -545}, "undoped_seebeck_coefficient_by_axis_microvolt_per_K": {"a": {"600 K": -735, "900 K": -479}, "c": {"600 K": -260, "900 K": -198}}, "undoped_conductivity_over_relaxation_time_1e18_per_ohm_m_s": {"600 K": 0.0003, "900 K": 0.015}, "undoped_conductivity_over_relaxation_time_by_axis_1e18_per_ohm_m_s": {"a": {"600 K": 0.00033, "900 K": 0.017}, "c": {"600 K": 0.00026, "900 K": 0.013}}, "undoped_carriers_of_each_sign_per_cm3": {"600 K": 1500000000000000.0, "900 K": 8.1e+16}, "fermi_level_above_the_conduction_band_bottom_eV": {"300 K": [0.0, 0.11, 0.43, null], "600 K": [-0.07, 0.08, 0.42, null], "900 K": [-0.16, 0.04, 0.38, null]}, "conductivity_mass_in_electron_masses": {"300 K": [0.15, 0.16, 0.22, null], "600 K": [0.16, 0.17, 0.23, null], "900 K": [0.17, 0.18, 0.25, null]}, "seebeck_mass_in_electron_masses": {"300 K": [0.14, 0.15, 0.17, null], "600 K": [0.15, 0.15, 0.19, null], "900 K": [0.16, 0.16, 0.23, null]}, "highest_power_factor_over_relaxation_time_1e10_W_per_m_K2_s": {"300 K": 1.5, "600 K": 4.6, "900 K": 14}, "doping_at_that_power_factor_per_cm3": {"300 K": 4e+18, "600 K": 2e+20, "900 K": 2e+20}, "seebeck_coefficient_at_that_power_factor_microvolt_per_K": {"300 K": -137, "600 K": -53, "900 K": -90}, "with_a_coefficient_of_at_least_100_microvolt_per_K": {"highest_power_factor_over_relaxation_time_1e10_W_per_m_K2_s": {"600 K": 4.2, "900 K": 8.5}, "doping_at_that_power_factor_per_cm3": {"600 K": 1e+19, "900 K": 7e+19}, "seebeck_coefficient_at_that_power_factor_microvolt_per_K": {"600 K": -135, "900 K": -100}}, "gap_of_these_bands_eV": 1.05}, "ground_state": {"method": "r²SCAN+rVV10", "program": "dft", "energy_above_hull_meV_per_atom": 0, "magnetic_order": "none"}, "notes_on_the_results": {"notes": ["The bands have a gap of 1.05 eV, against a gap of 1.06 eV without spin–orbit coupling.", "Within 0.3 eV of their bottom, the conduction bands have minima at Γ (one valley).", "The undoped values hang on the gap, and the coefficient above all on the assumption that electrons and holes have the same relaxation time. At 600 and 900 K they hold only for a perfect crystal, since a real one's defects can outnumber so few carriers. At 600 K the coefficient can be tens of μV/K off, since the sums count no state over 18 kT from the Fermi level. At 300 K the gap is too wide for the sums to give them.", "A null Seebeck coefficient at one doping is where the Fermi level would lie over 0.5 eV beyond the gap, which wasn't calculated.", "The highest power factor is sought among the dopings of 10¹⁷ to 10²¹ per cm³ that give the coefficient the carriers' own sign, and leave the Fermi level within 0.5 eV of the gap. At 600 and 900 K it is still rising at one of those limits. At 600 and 900 K its coefficient is under 100 μV/K in size, so the carriers' own conduction of heat would leave a poor thermoelectric.", "The remaining notes are on the crystal's structure and ground state.", "At its size, the gap in r²SCAN+rVV10 is typically 20 to 40% too narrow, by our tests, and can be under half the real one."], "on_the_method": {"known_error": "In our only tests with gaps over 1 eV in r²SCAN, on three oxides and TiCoSb, whose gaps reach 2.2 eV, it fell short of all 14 measured coefficients, typically by a third."}}, "run_times": {"this_property": ["r²SCAN single point, 2 runs (10 atoms): 8 s (4×4×4 k-mesh) and 12 s (192 k-points) on 4 vCPUs (Intel Xeon 6975P-C).", "r²SCAN single point with band energies, 2 runs (10 atoms, 4×4×4 k-mesh): 3 s (bands at 55 k-points) and 3 s (bands at 42 k-points) on one H100 GPU.", "r²SCAN single point with band energies (10 atoms, 4×4×4 k-mesh, bands at 26 k-points): 4 s on 16 vCPUs (AMD EPYC).", "r²SCAN single point with band energies (10 atoms, 4×4×4 k-mesh, bands at 42 k-points): 18 s on 4 vCPUs (Intel Xeon Platinum 8259CL).", "r²SCAN+SOC single point with band energies, 4 runs (10 atoms, 4×4×4 k-mesh): from 10 s (bands at 3 k-points) to 33 s (bands at 93 k-points) on 16 vCPUs (AMD EPYC), summing to 93 s.", "BoltzTraP2, band interpolation and Boltzmann transport (10 atoms, 10 bands, 188 irreducible k-points): 7 s on 4 vCPUs (AMD EPYC).", "BoltzTraP2, band interpolation and search for valleys (10 atoms, 10 bands, 188 irreducible k-points): 5 s on 4 vCPUs (AMD EPYC).", "Together these used 29 vCPU-minutes and 6 s of an H100."]}}